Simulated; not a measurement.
{"formula": "LiAcPt2Sn2", "space_group": "P-3m1", "property": "optical response and colour of a metal", "method": {"name": "r²SCAN", "program": "dft", "known_error": "In our tests on 21 metals, its reflectance near 633 nm missed the measured one by 4 percentage points in the median, but by 19 to 28 in copper, TiN and AuAl₂, and in an earlier test by 38 in VN."}, "notes": ["The spectrum is that of independent particles, without local fields or spin–orbit coupling. The free electrons' damping isn't calculated, but taken as 0.1 eV. The transitions between bands are smeared by 0.1 eV, and their lifetimes, which would smooth peaks and dips, are left out.", "A reflectance is a flat surface's at normal incidence, and the colour is that of its mirror reflection in daylight. They and ε are means over polarisations. The film is free-standing and has that mean ε, and the sunlight is AM1.5G. The sphere is far smaller than the wavelength, and a value for a range is a mean over photon energy. The dip is the lowest clear local minimum from 390 to 750 nm, and its place is only rough.", "The lowest plasmon is taken as the first energy at which ε₁ rises through zero with an ε₂ under 2, or under 5 if that zero is sharp. The strongest peak of energy loss can lie far higher. Over 8 eV ε₁ often grazes zero, so the plasmon can be many eV wide, and another zero could have counted. Its energy hasn't been tested against measurement."], "values": {"unscreened_plasma_energy_of_free_electrons_eV": 4.95, "least_unscreened_plasma_energy_over_polarisations_eV": 2.62, "polarisation_of_plasmon_and_onset": "across c", "lowest_plasmon_eV": 12.49, "interband_onset_eV": null, "reflectance_percent": {"450 nm": 37, "550 nm": 43, "633 nm": 60, "650 nm": 62}, "permittivity_at_633_nm": {"ε1": -6.1, "ε2": 12}, "dip_in_reflectance": {"wavelength_nm": 440, "reflectance_percent": 37}, "interband_ε2": {"0.5 eV": 38, "0.75 eV": 21, "1 eV": 23, "1.25 eV": 14, "1.5 eV": 21, "2 eV": 11, "3 eV": 9.6, "5 eV": 7.0}, "plasmonic_quality_−ε1/ε2_at_633_nm": 0.53, "colour_CIELAB": {"L*": 74, "a*": 11, "b*": 11, "C*": 15}, "sunlight_absorbed_by_an_opaque_piece_percent": 42, "daylight_through_a_10_nm_film_percent": 43, "width_of_hyperbolic_range_eV": 0.0, "absorption_of_a_small_sphere_in_water_um2_per_um3": {"400 to 700 nm": 24, "700 to 1350 nm": 5.7}, "mean_interband_ε2_from_800_to_2500_nm": 22}, "structure": {"cell": {"a": 4.597, "c": 7.374}, "sites": [["Li", "1a", 0, 0, 0], ["Ac", "1b", 0, 0, 0.5], ["Pt", "2d", "1/3", "2/3", 0.2077], ["Sn", "2d", "1/3", "2/3", 0.8293]], "relaxed_in": "r²SCAN", "starting_structure": "a calculated one from the Alexandria database"}, "ground_state": {"method": "r²SCAN", "program": "dft", "energy_above_hull_meV_per_atom": 0, "magnetic_order": "none"}, "notes_on_the_results": {"notes": ["The free electrons' plasma energy is 4.95 eV (5.8 across c and 2.6 along c). The plasmon is given for light polarised across c, where the crystal conducts best. That polarisation's ε₁ first rises through zero at 2.38 eV, but with an ε₂ of 6.7 that is too damped to count as a plasmon. The lowest zero that is sharp, or has little loss, is the plasmon at 12.49 eV.", "Up to 8 eV, the mean ε₂ of the transitions between bands has local peaks of 21 at 1.5 eV and 10 at 3.2 eV. For light polarised across c, the ε₂ of the transitions between bands is already over 1 at 0.3 eV, the lowest energy that is looked at, so no onset is given. A clear window, in which it stays under 1 just above the plasmon, is looked for only where the plasmon lies under 5 eV.", "At 633 nm, depending on the polarisation, it reflects 62% across c and 57% along c, a contrast of 6 points by the unrounded values.", "Between 0.5 and 5 eV, a small sphere of it in water absorbs with its most prominent peak at 2.23 eV, where its cross-section for each volume is 31 μm² per μm³ and ε is −2.4 + 6.3i for the polarisation that absorbs most. By 5 eV that cross-section has risen further, to 64. The sphere's plasmon needs ε₁ near −3.5 and a small ε₂.", "From 4.69 eV to 6.06 eV, ε₁ is negative for one polarisation and positive for another, and that is the widest of several such stretches. But to count as hyperbolic it has to be larger in size than ε₂ in both, and no such range is 0.05 eV wide. Within that stretch it comes nearest at 5.40 eV, where ε is −1.2 + 6.3i across c and 1.3 + 6.8i along c."]}, "run_times": {"this_property": ["r²SCAN single point with independent-particle optics (6 atoms, 450 k-points, 61 empty bands, k·p interpolation between the k-points): 12 min on 4 vCPUs (Intel Xeon)."]}}